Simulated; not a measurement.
{"formula": "Cs2RbBiF6", "space_group": "Fm-3m", "property": "orbital make-up of the electronic states", "method": {"name": "r²SCAN, with Löwdin's projections of the states", "program": "our DFT code", "known_error": "In our tests on 61 crystals, our DFT code and VASP agreed within 0.05 eV on a centre and 1 point on a share nine times in ten, but another choice of orbitals often changes a share by 10 to 60% of itself, and typically moves a centre by 0.1 eV, or by 0.3 for an early metal's d and 0.7 for a metal's p."}, "notes": ["Our DFT code projects the states on free atoms' orbitals, made orthogonal by Löwdin's method, and our own script averages over energy, so counts and shares are approximate.", "A shell's centre is the mean energy of the middle 80% of its filled states, over all its element's atoms, and its marks are the means around their 10% and 90% points. Its count includes its share of the bonds, so a formally empty shell has one too.", "What a shell has below the lowest energy that is counted, as in the 2s bands of N, O and F, is left out, so its count can be short.", "Energies are from the valence-band top, and states are counted down to −12 eV, or −17 for Cs 5p, Rb 4p and Bi 6s. A shell may have gaps between its marks, so its centre is a mean and needn't be a level. Weight in a distant band can pull a mark far out, and the centre too.", "The shares of the highest filled and the lowest empty state are means over any states that are degenerate with them. Those within 0.3 eV can differ, since a flatter band nearby can outweigh that state.", "The empty d shell of Cs isn't projected on, so the other atoms' shares take in part of that weight.", "These states are calculated without spin–orbit coupling, which would split Bi 6p, Cs 5p and Rb 4p.", "The remaining notes are on the crystal's structure and ground state.", "A real form can lie above another if it is made at high pressure or temperature. DFT can also misrank two forms, as r²SCAN puts rutile above anatase, and hcp Co above bcc.", "Without spin–orbit coupling, the gap in r²SCAN of a compound of Pb, Bi or Po can be far wider than the real one, as it is in PbTe and Bi₂Te₃.", "With spin–orbit coupling a gap in r²SCAN is usually too narrow, so it needn't be nearer the real one than the gap without."], "caution": "Some of these results are doubtful; see the notes after them.", "values": {"filled_shells": {"Cs 5p": {"electrons_per_atom": 6.0, "centre_eV": -7.02, "lower_mark_eV": -7.1, "upper_mark_eV": -6.9}, "Rb 4p": {"electrons_per_atom": 6.0, "centre_eV": -8.27, "lower_mark_eV": -8.4, "upper_mark_eV": -7.2}, "Bi 6s": {"electrons_per_atom": 1.8, "centre_eV": -7.13, "lower_mark_eV": -9.2, "upper_mark_eV": -0.1}, "Bi 6p": {"electrons_per_atom": 1.0, "centre_eV": -3.98, "lower_mark_eV": -4.6, "upper_mark_eV": -3.8}, "F 2p": {"electrons_per_atom": 5.7, "centre_eV": -2.7, "lower_mark_eV": -4.0, "upper_mark_eV": -2.1}}, "shares_within_0.3_eV_of_the_valence_band_top_percent": {"F 2p": 71, "Bi 6s": 25, "the rest": 4}, "shares_within_0.3_eV_of_the_conduction_band_bottom_percent": {"Bi 6p": 41, "F 2p": 10, "Bi 6s": 1, "the rest": 48}, "shares_of_the_highest_filled_state_percent": {"F 2p": 71, "Bi 6s": 24, "the rest": 5}, "shares_of_the_lowest_empty_state_percent": {"Bi 6p": 40, "F 2p": 10, "Bi 6s": 2, "the rest": 48}}, "structure": {"cell": {"a": 9.813}, "sites": [["Cs", "8c", 0.25, 0.25, 0.25], ["Rb", "4a", 0, 0, 0], ["Bi", "4b", 0.5, 0.5, 0.5], ["F", "24e", 0.2703, 0, 0]], "relaxed_in": "r²SCAN", "starting_structure": "a measured one from the Crystallography Open Database"}, "ground_state": {"method": "r²SCAN", "program": "our DFT code", "energy_above_hull_meV_per_atom": 19, "magnetic_order": "none"}, "notes_on_the_results": {"notes": ["The highest energy at which Cs 5p holds most of the states is −6.90 eV, and the next band begins 2.70 eV above that. The highest energy at which Rb 4p holds most of the states is −7.90 eV, and the next band begins 0.70 eV above that.", "The rest of the states lies in shells that aren't named, such as most elements' outer s, or in no orbital, as between the atoms. At the conduction-band bottom it is so large that the named shells are a poor description. Most metals' empty p shells aren't projected on, so their neighbours' counts and shares take in part of that weight.", "The remaining notes are on the crystal's structure and ground state.", "The crystal lies 19 meV per atom above another structure of this formula, one from Alexandria in space group P2_1/c."]}, "run_times": {"this_property": ["Our DFT code, r²SCAN single point with density of states (10 atoms, 5×5×5 k-mesh, 10×10×10 k-mesh for the density of states): 8 s on 16 vCPUs (AMD EPYC)."]}}